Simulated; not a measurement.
{"formula": "ScAlF6", "space_group": "Fm-3m", "property": "electronic permittivity and Born charges", "method": {"name": "HSE06 perturbation theory, with the ions held, on the structure from r²SCAN", "program": "dft", "known_error": "In our tests of HSE06 on 19 crystals without moments, the electronic permittivity was typically 2% from the measured one, and at worst 35% too low."}, "notes": ["The indices and the reflectance, at normal incidence, hold well below the gap and above the vibrations, and the polarisability is by Clausius and Mossotti's relation.", "Tensors have x along a and y in the plane of a and b, and a Born tensor is that of the atom at its site's listed position, with a row for each direction of the field.", "The remaining notes are on the crystal's structure and ground state.", "The gap of a halide in r²SCAN is typically 25 to 35% too narrow, by our tests."], "caution": "Some of these results are doubtful; see the notes after them.", "structure": {"cell": {"a": 7.626}, "sites": [["Sc", "4a", 0, 0, 0], ["Al", "4b", 0.5, 0.5, 0.5], ["F", "24e", 0.2636, 0, 0]], "relaxed_in": "r²SCAN", "starting_structure": "a calculated one, made by putting other elements into a structure from the Materials Project or the Crystallography Open Database and relaxing it with the learned potential PET-OMat"}, "values": {"electronic_permittivity": 1.93, "refractive_index": 1.39, "principal_refractive_indices": [1.39, 1.39, 1.39], "birefringence": 0.0, "reflectance_below_the_gap": 0.027, "electronic_polarisability_Å3_per_formula_unit": 6.28, "electronic_permittivity_tensor": [[1.93, 0, 0], [0, 1.93, 0], [0, 0, 1.93]], "born_charges_e": [{"site": "Sc", "mean": 3.55}, {"site": "Al", "mean": 3.26}, {"site": "F", "mean": -1.13, "tensor": [[-2.01, 0, 0], [0, -0.7, 0], [0, 0, -0.7]]}]}, "ground_state": {"method": "r²SCAN", "program": "dft", "energy_above_hull_meV_per_atom": 0, "magnetic_order": "none"}, "notes_on_the_results": {"notes": ["The structure's stability wasn't tested in HSE06. In r²SCAN a vibration at Γ is imaginary, at 36i cm⁻¹."]}, "run_times": {"this_property": ["HSE06 single point (8 atoms, 3×3×3 k-mesh): 4 s on 16 vCPUs (AMD EPYC).", "HSE06 DFPT permittivity and Born charges with their ground state (8 atoms, 3×3×3 k-mesh, further k-points of its own for the field's response): 14 s on 16 vCPUs (AMD EPYC).", "Together these used 4.8 vCPU-minutes."]}}